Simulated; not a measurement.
{"formula": "BaNb2Xe5F22", "space_group": "Fmmm", "property": "electronic permittivity and Born charges", "method": {"name": "HSE06 perturbation theory, with the ions held, on the structure from r²SCAN", "program": "dft", "known_error": "In our tests of HSE06 on 19 crystals without moments, the electronic permittivity was typically 2% from the measured one, and at worst 35% too low."}, "notes": ["The indices and the reflectance, at normal incidence, hold well below the gap and above the vibrations, and the polarisability is by Clausius and Mossotti's relation. A single permittivity is a mean over directions, and the single index and the reflectance follow from the mean electronic permittivity. The principal indices are listed lowest first, and the birefringence is their spread.", "Tensors have x along a and y in the plane of a and b, and a Born tensor is that of the atom at its site's listed position, with a row for each direction of the field. An element's sites are numbered in the structure's order.", "The structure's stability wasn't tested in HSE06.", "The values leave out spin–orbit coupling.", "The remaining notes are on the crystal's structure and ground state.", "The gap of a halide in r²SCAN is typically 25 to 35% too narrow, by our tests."], "values": {"electronic_permittivity": 2.27, "refractive_index": 1.51, "principal_refractive_indices": [1.451, 1.503, 1.568], "birefringence": 0.117, "reflectance_below_the_gap": 0.041, "electronic_polarisability_Å3_per_formula_unit": 41.4, "electronic_permittivity_tensor": [[2.11, 0, 0], [0, 2.46, 0], [0, 0, 2.26]], "born_charges_e": [{"site": "Ba", "mean": 3.32, "tensor": [[3.27, 0, 0], [0, 3.35, 0], [0, 0, 3.34]]}, {"site": "Nb", "mean": 5.17, "tensor": [[5.18, 0, -0.24], [0, 5.26, 0], [-0.18, 0, 5.07]]}, {"site": "Xe1", "mean": 1.86, "tensor": [[1.06, 0, 0], [0, 3.45, 0], [0, 0, 1.05]]}, {"site": "Xe2", "mean": 1.98, "tensor": [[1.1, 0, 0], [0, 1.71, 0.77], [0, 1.11, 3.14]]}, {"site": "Xe3", "mean": 2.15, "tensor": [[1.59, 1.04, 0], [0.74, 3.64, 0], [0, 0, 1.23]]}, {"site": "F1", "mean": -0.93, "tensor": [[-0.55, 0, 0], [0, -1.73, 0], [0, 0, -0.51]]}, {"site": "F2", "mean": -1.03, "tensor": [[-0.52, 0, 0], [0, -0.91, -0.54], [0, -0.75, -1.67]]}, {"site": "F3", "mean": -1.15, "tensor": [[-1.57, 0, -0.78], [0, -0.65, 0], [-0.74, 0, -1.22]]}, {"site": "F4", "mean": -1.13, "tensor": [[-0.9, -0.71, 0], [-0.73, -1.92, 0], [0, 0, -0.56]]}, {"site": "F5", "mean": -1.09, "tensor": [[-0.87, 0.46, 0.35], [0.43, -1.33, -0.58], [0.34, -0.59, -1.06]]}]}, "structure": {"cell": {"a": 12.28, "b": 13.81, "c": 13.705}, "sites": [["Ba", "4a", 0, 0, 0], ["Nb", "8d", 0.25, 0, 0.25], ["Xe", "4b", 0, 0, 0.5], ["Xe", "8c", 0, 0.25, 0.25], ["Xe", "8e", 0.25, 0.25, 0], ["F", "8h", 0, 0.3547, 0], ["F", "16m", 0, 0.1786, 0.1216], ["F", "16n", 0.1234, 0, 0.1683], ["F", "16o", 0.185, 0.1161, 0], ["F", "32p", 0.1845, 0.0973, 0.3283]], "relaxed_in": "r²SCAN", "starting_structure": "a calculated one from the Materials Project"}, "ground_state": {"method": "r²SCAN", "program": "dft", "energy_above_hull_meV_per_atom": 0, "magnetic_order": "none"}, "run_times": {"this_property": ["HSE06 single point (30 atoms, 2×2×2 k-mesh): 10 s on 16 vCPUs (AMD EPYC).", "HSE06 DFPT permittivity and Born charges with their ground state (30 atoms, 2×2×2 k-mesh, further k-points of its own for the field's response): 2.1 min on 32 vCPUs (Intel Xeon).", "Together these used 71 vCPU-minutes."]}}